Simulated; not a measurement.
{"formula": "CsCd(SCN)3", "space_group": "P2_1/c", "property": "band gap under pressure", "method": {"name": "r²SCAN, from cells of slightly less and more volume with the shape and atoms relaxed, at 0 K", "program": "dft", "known_error": "In our tests of r²SCAN on nine mostly stiff crystals without moments, the gap's dE/d ln V was on average 1.0 eV from the measured one and its dE/dP 7 meV per GPa, though a soft crystal's error per GPa can be many times that."}, "notes": ["The remaining notes are on the crystal's structure and ground state.", "The gap in r²SCAN is typically 20 to 30% too narrow, by our tests."], "caution": "Some of these results are doubtful; see the notes after them.", "values": {"gap_slope_with_pressure_meV_per_GPa": null, "gap_slope_with_log_volume_eV": null, "least_direct_gap_slope_with_log_volume_eV": -2.34, "hydrostatic_bulk_modulus_GPa": 11.2}, "structure": {"cell": {"a": 10.97, "b": 7.188, "c": 16.677, "beta": 131.17}, "sites": [["Cs", "4e", 0.1765, 0.0223, 0.6916], ["Cd", "2a", 0, 0, 0], ["Cd", "2d", 0.5, 0, 0.5], ["C", "4e", 0.1479, 0.5398, 0.7487], ["C", "4e", 0.2471, 0.221, 0.0015], ["C", "4e", 0.3225, 0.7201, 0.0908], ["N", "4e", 0.1174, 0.0334, 0.1745], ["N", "4e", 0.15, 0.2466, 0.5092], ["N", "4e", 0.1943, 0.7142, 0.546], ["S", "4e", 0.1905, 0.644, 0.8514], ["S", "4e", 0.3796, 0.1656, 0.9903], ["S", "4e", 0.5, 0.1225, 0.3415]], "relaxed_in": "r²SCAN", "starting_structure": "a measured one from the Crystallography Open Database"}, "ground_state": {"method": "r²SCAN", "program": "dft", "energy_above_hull_meV_per_atom": 199, "band_gap_eV": 3.51, "magnetic_order": "none"}, "notes_on_the_results": {"notes": ["With 2% less and more volume (steps of 0.02 in ln V), and the shape and atoms relaxed, the pressure changes by +0.24 and −0.21 GPa, which is a bulk modulus of 11.2 GPa. Each 1% of volume changes a by 0.17%, b by 0.29% and c by 0.41%, and the angles too.", "The r²SCAN gap changes by +44 meV when squeezed and by −52 meV when stretched. Those make no single slope, as the top of the valence bands moves to another k-point when squeezed. The squeezed side alone gives a dE/d ln V of −2.18 eV and the stretched side −2.60, and neither counts as a result.", "The least direct gap changes by +43 meV when squeezed and by −50 meV when stretched, so its dE/d ln V is −2.34 eV and its dE/dP is 208.6 meV per GPa."]}, "run_times": {"this_property": ["r²SCAN relaxation in a fixed cell, 9 runs (44 atoms, 48 k-points): from 18 s (1 step) to 3.2 min (6 steps) on 16 vCPUs, summing to 14 min.", "r²SCAN single point with band energies, 3 runs (44 atoms, bands at 22 k-points): from 22 s (8 k-points) to 40 s (12 k-points) on 16 vCPUs (Intel Xeon), summing to 92 s.", "Together these used 4.0 vCPU-hours."]}}